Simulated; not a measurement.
{"formula": "CuTcO4Br", "space_group": "C2/m", "property": "orbital make-up of the electronic states", "method": {"name": "r²SCAN+U (U = 3 eV on Cu), with Löwdin's projections of the states", "program": "our DFT code", "known_error": "In our tests on eleven compounds of Cr to Ni, VASP's U, which acts on other orbitals than our DFT code's, gave the d states 1 to 9 points more of the valence edge, in one made the lowest empty state another band's, and moved the d states' centre up by up to 0.4 eV and the anion's p down by up to 0.6 in the five where those were compared, while another choice of orbitals often changes a share by 10 to 60% of itself."}, "notes": ["Our DFT code projects the states on free atoms' orbitals, made orthogonal by Löwdin's method, and our own script averages over energy, so counts and shares are approximate.", "A shell's centre is the mean energy of the middle 80% of its filled states, over all its element's atoms, and its marks are the means around their 10% and 90% points. Its count includes its share of the bonds, so a formally empty shell has one too.", "What a shell has below the lowest energy that is counted, as in the 2s bands of N, O and F, is left out, so its count can be short.", "Energies are from the valence-band top, and states are counted down to −12 eV. A shell may have gaps between its marks, so its centre is a mean and needn't be a level. Weight in a distant band can pull a mark far out, and the centre too.", "The U lowers the filled states of the shell that it acts on and raises the empty ones, so these figures depend on its size.", "The shares of the highest filled and the lowest empty state are means over any states that are degenerate with them. Those within 0.3 eV can differ, since a flatter band nearby can outweigh that state.", "The rest of the states lies in shells that aren't named, such as most elements' outer s, or in no orbital, as between the atoms. Most metals' empty p shells aren't projected on, so their neighbours' counts and shares take in part of that weight.", "These states are calculated without spin–orbit coupling, which would split Br 4p.", "The remaining notes are on the crystal's structure and ground state.", "r²SCAN+U puts Cu's and Ag's filled d levels too high, so such a compound's gap is typically 0.8 to 1.5 eV too narrow, and can close."], "caution": "The crystal's structure or ground state is in some doubt; see the notes after the results.", "structure": {"cell": {"a": 12.393, "b": 6.676, "c": 6.127, "beta": 107.67}, "sites": [["Cu", "4i", 0.1547, 0, 0.1369], ["Tc", "4i", 0.3559, 0, 0.7344], ["O", "4i", 0.2679, 0, 0.457], ["O", "4i", 0.4912, 0, 0.7331], ["O", "8j", 0.1686, 0.287, 0.1249], ["Br", "4i", 0.045, 0, 0.7304]], "relaxed_in": "r²SCAN+U (U = 3 eV on Cu)", "starting_structure": "a calculated one from the Alexandria database"}, "values": {"filled_shells": {"Cu 3d": {"electrons_per_atom": 9.5, "centre_eV": -2.36, "lower_mark_eV": -4.3, "upper_mark_eV": -0.8}, "Tc 4d": {"electrons_per_atom": 4.2, "centre_eV": -5.9, "lower_mark_eV": -6.8, "upper_mark_eV": -3.9}, "O 2p": {"electrons_per_atom": 4.7, "centre_eV": -3.7, "lower_mark_eV": -6.4, "upper_mark_eV": -1.6}, "Br 4p": {"electrons_per_atom": 5.2, "centre_eV": -1.9, "lower_mark_eV": -4.4, "upper_mark_eV": -0.5}}, "shares_within_0.3_eV_of_the_valence_band_top_percent": {"Cu 3d": 52, "O 2p": 24, "Br 4p": 14, "Tc 4d": 5, "the rest": 6}, "shares_within_0.3_eV_of_the_conduction_band_bottom_percent": {"Br 4p": 43, "Cu 3d": 29, "O 2p": 13, "Tc 4d": 7, "the rest": 8}, "shares_of_the_highest_filled_state_percent": {"Cu 3d": 46, "Br 4p": 23, "O 2p": 22, "Tc 4d": 5, "the rest": 4}, "shares_of_the_lowest_empty_state_percent": {"Br 4p": 36, "Cu 3d": 32, "O 2p": 14, "Tc 4d": 9, "the rest": 8}}, "ground_state": {"method": "r²SCAN+U", "program": "our DFT code", "energy_above_hull_meV_per_atom": 75, "magnetic_order": "none"}, "notes_on_the_results": {"notes": ["The remaining notes are on the crystal's structure and ground state.", "Started from a learned potential's guess instead, DFT relaxes the crystal into another form, with space group P-1 and 17.67 Å³ per atom, which is 37 meV per atom lower, and which the energy above the hull doesn't count."]}, "run_times": {"this_property": ["Our DFT code, r²SCAN+U single point with density of states (14 atoms, 5×5×5 k-mesh, 10×10×10 k-mesh for the density of states): 58 s on 16 vCPUs (Intel Xeon)."]}}